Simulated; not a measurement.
{"formula": "ScCoNi2Ga4", "space_group": "R-3m", "property": "magnetocrystalline anisotropy and orbital moments", "method": {"name": "r²SCAN with spin–orbit coupling, in the projected form, by second variation, summed by tetrahedra", "program": "dft", "known_error": "On 20 ferromagnetic metals in our tests, given their measured structures and orders, it had the measured easy direction for 16 and the anisotropy constant within a factor of two for 10, but another order can reverse its sign. r²SCAN has no unique form for spins that can tilt. On 60 random magnets with small cells, in the DFT code but with smearing, older PAW data and coarser k-meshes, the spin–orbit part in its multicollinear form, which we trust less, differed from the projected form's by a median of 21%, and had the other sign for 6. In the projected form, second variation came within 10% of self-consistent runs for 56 of the 58 of those that had both."}, "notes": ["The anisotropy is for 0 K, and includes the dipolar energy. We haven't tested the orbital moments against measurements.", "The remaining notes are on the crystal's structure and ground state.", "r²SCAN puts the magnetic metals Cr, Fe and Co too low in energy beside many of their compounds, so one that has been made can seem unstable, most of all where that element is among its competing phases.", "r²SCAN can give a metal moments that are too large, or that the real one lacks, and can choose the wrong order."], "caution": "Some of these results are doubtful; see the notes after them.", "structure": {"cell": {"a": 4.009, "c": 24.402}, "sites": [["Sc", "3a", 0, 0, 0], ["Co", "3b", 0, 0, 0.5], ["Ni", "6c", 0, 0, 0.2367], ["Ga", "6c", 0, 0, 0.1308], ["Ga", "6c", 0, 0, 0.399]], "relaxed_in": "r²SCAN", "starting_structure": "a calculated one from the Alexandria database"}, "values": {"anisotropy_constant_MJ_per_m3": -0.019, "anisotropy_energy_meV_per_magnetic_atom": -0.013, "easy_plane_at_right_angles_to": "c", "direction_is_clear_of_the_k_point_error": true, "spin_magnetisation_T": 0.14, "orbital_moments_μB": {"spins along c": {"Co": 0.048, "Ni": 0.006}, "spins along a": {"Co": 0.053, "Ni": 0.009}}}, "ground_state": {"method": "r²SCAN", "program": "dft", "energy_above_hull_meV_per_atom": 104, "magnetic_order": "ferromagnetic", "kind_of_order_is_decided_in_this_method": false}, "notes_on_the_results": {"notes": ["Spin–orbit coupling is added to the collinear state by second variation. In r²SCAN the spin moments within atomic spheres are Co 1.21, Ni 0.16 μB.", "The spins lie in the plane at right angles to c. Along c they cost 0.0132 meV per magnetic atom more, so K = −0.0187 MJ/m³, to within about 0.0014 from the k-points and how they are summed.", "In meV per magnetic atom, the energy along a less that along c is made of −0.0089 from spin–orbit coupling in second variation with smearing, +0.0009 from removing the smearing and −0.0052 from the dipolar fields between the atoms (without a sample's shape). Half the change in each element's spin–orbit energy is Sc +0.0021, Co −0.0151, Ni +0.0156, Ga −0.0103. That splits what two elements cause together equally between them, and would add up to the first part if second order were exact.", "Orbital moments are means over a site's atoms, projected on orthogonalised (Löwdin) atomic orbitals, in second variation, and positive where parallel to the atom's spin.", "The anisotropy field 2|K|/M would be 0.336 T, but no field, magnetic hardness or energy product is given as a value where μ₀M is under 0.2 T.", "The elements' parts nearly cancel, so second variation may be far off a self-consistent result.", "The dipolar part is summed over the spin density of the run without spin–orbit coupling. It leaves out each atom's field on itself, taking an atom to be all the points that lie nearest to it. With touching spheres as the atoms, it would be −0.0054 meV per magnetic atom, in place of −0.0052.", "In its projected form, r²SCAN sees the spin density only along the direction that is being tested, so a tilt of the spins away from that direction has no exchange field.", "The finest k-mesh has 3,136 points. The directions' energies are summed on it by tetrahedra, which have no smearing but converge more slowly with the k-mesh. The density, the spin and orbital moments and the elements' shares have a Gaussian smearing of 0.1 eV. The PAW data and the cutoff, of 561 eV, are the defaults of the DFT code.", "The remaining notes are on the crystal's structure and ground state.", "The magnetic order is undecided, since the lowest states are too close to rank with confidence."]}, "run_times": {"this_property": ["r²SCAN single point (8 atoms, 392 k-points, spin-polarised): 53 s on 4 vCPUs (Intel Xeon).", "NumPy and SciPy, dipolar sum over the spin density: 8 s on 4 vCPUs (Intel Xeon).", "r²SCAN single point with force-theorem magnetic anisotropy, continued from the converged state, 2 runs (8 atoms, 392 k-points, spin-polarised): 2.2 min and 6.5 min (3,136-point k-mesh for the non-self-consistent bands) on 4 vCPUs (Intel Xeon).", "Together these used 39 vCPU-minutes."]}}